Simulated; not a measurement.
{"material": "amorphous SiO₂/largely crystalline HfO₂ with an oxide layer of 75% C and 25% Ag", "family": "dipole layers between amorphous silica and largely crystalline hafnia", "design": {"dopant": "C", "codopant": "Ag", "share": 25}, "added_cations_1e14_per_cm2": {"Ag": 1.81, "C": 5.44}, "method": "Learned potentials made this structure. NEP89 quenched the two films, and PET-MAD relaxed them, and then, with every mass set to 25 u, melted the middle of the stack at 5000 K, held it at 3200 K for 4.5 ps, cooled it to 1400 K in 9 ps and then to 100 K, and relaxed it. r²SCAN at 500 eV (PAW, Γ point, dipole correction) then relaxed it for up to 12 steps, towards 0.12 eV/Å. Atoms tagged 0 stayed where the potentials put them, and those tagged 2 moved as one body. The undoped stacks' and crystalline oxides' values were calculated beforehand in the DFT code, with the same PAW files. A threshold shift is the vacuum step of a blank, which is the same stack with a layer of HfO₂, less this stack's. In trials with C alone, no chain of bonds joined the silica to the hafnia in 12 of 16 cells. The shift of such a cell is that of two separate faces with the oxide between them, and not of a bonded gate stack. About half of the carbon was free CO₂.", "check_against_measurements": "This method missed its check: for six elements, differences between mean shifts were 0.32 V off, where 0.25 was allowed and predicting no change gives 0.44. That supports a large change's direction, and not its size. The other quantities are unchecked. No measured shift was compared for Ag. No measured shift was compared for C.", "limits": "There is no silicon channel, gate metal or fixed charge, and the layer was put at the interface by hand. The potentials have no explicit long-range electrostatics. PET-MAD's energies favour large dipoles more than r²SCAN's do, so it probably exaggerates differences between layers. The slab's free faces can set its gap. The melt's height is fixed by an assumed volume for each oxide, which the added thickness mostly repeats.", "note": "This is one small glass. Its step scatters from glass to glass by 0.6 to 1.2 V, depending on the layer, so only the mean of many is a prediction. A state's shares are as the DFT code divides it among the atoms, and another division would give other shares.", "zero_of_the_shifts": "The blank only adds HfO₂ to HfO₂, which should shift nothing, yet its vacuum step lies 0.26 ± 0.05 V from that of the stack with no layer, for an unknown cause. So the zero of these shifts is unsure by about that much, and those from the blank were mostly more negative than the measured ones.", "threshold_shift_of_all_cells_V": {"mean": -0.97, "standard_error": 0.121, "cells": 117, "mean_from_the_stack_with_no_layer": -0.696}, "left_out_of_the_mean_because": "the gap was under 0.2 eV", "r2SCAN": {"vacuum_step_hafnia_less_silica_eV": -1.632, "slab_gap_eV": 0.029, "highest_filled_state_shares": {"O": 0.5, "Si": 0.01, "Hf": 0.01, "C": 0.02, "Ag": 0.45}, "lowest_empty_state_shares": {"O": 0.54, "Si": 0.0, "Hf": 0.03, "C": 0.06, "Ag": 0.37}, "threshold_shift_V": 0.267, "largest_force_left_eV_per_angstrom": 1.885, "dopants": {"Ag": {"effective_coordination_number": 2.98, "oxygen_bond_angstrom": 2.123, "share_of_its_oxygens_on_Si": 0.17, "share_of_its_oxygens_on_Hf": 0.67}, "C": {"effective_coordination_number": 1.99, "oxygen_bond_angstrom": 1.17, "share_of_its_oxygens_on_Si": 0.0, "share_of_its_oxygens_on_Hf": 0.33}}, "Si_O_Si_bridges": 47, "oxygens_on_one_Si": 2, "O_O_bonds": 0}, "structure_from_the_learned_potentials": {"cell_angstrom": [10.5, 10.5, 30.0], "elements": "O O O O O Si Si O Si Si Si Si O O O O O O Si O O O Si O Si Si O Si Si O O O O O O Si O O O O Si O O O O Si Si Si O O O Si Si Si O O O O O O O Si O O O Si O O Si Si O O Hf O O O Hf Hf O O O O Hf O O Hf O O Hf O Hf O O O Hf O O O O O Hf Hf O O O O O O O Hf O O O O O O O Hf Hf Hf Hf O O O O O Hf O O Hf Hf O O Hf Hf O O Hf Hf O Hf Hf O O O C O C C O O C O O O Ag O C Ag O O C O O O", "tags": "000111011101001011000011101100111010001100010100101011000010011110001111122112112121112111222211122221122222211211121122211122222212112112111221111111111111111111111", "positions_angstrom": [[0.65, 7.372, 8.697], [7.923, 1.244, 8.926], [8.606, 9.774, 5.912], [2.108, 3.054, 13.226], [3.226, 10.014, 10.571], [8.057, 6.635, 10.025], [7.054, 9.508, 6.355], [7.026, 6.634, 11.266], [8.206, 2.796, 9.281], [5.71, 5.817, 11.721], [3.577, 5.791, 7.288], [3.705, 9.764, 13.831], [9.646, 9.429, 8.22], [1.666, 3.479, 5.36], [8.95, 7.963, 10.193], [0.365, 2.667, 7.459], [0.337, 4.593, 12.025], [2.794, 6.952, 11.072], [6.63, 6.561, 7.09], [2.725, 1.775, 6.982], [2.504, 6.864, 6.688], [7.392, 6.573, 8.535], [2.505, 1.643, 12.552], [1.364, 1.16, 11.489], [6.973, 3.175, 11.962], [6.426, 0.661, 8.663], [5.632, 0.417, 10.06], [9.534, 4.185, 11.198], [10.016, 9.482, 6.652], [9.395, 3.806, 5.588], [9.607, 2.962, 10.107], [9.076, 5.409, 10.243], [4.845, 9.962, 12.615], [0.58, 0.2, 6.469], [6.677, 1.787, 12.616], [1.262, 1.297, 7.472], [8.175, 3.65, 7.901], [7.003, 2.709, 5.661], [6.997, 3.228, 10.293], [4.908, 5.605, 10.319], [0.353, 3.848, 6.312], [1.536, 0.612, 8.9], [5.041, 6.431, 7.379], [3.907, 1.736, 11.71], [3.737, 4.37, 6.542], [3.201, 6.996, 12.677], [5.783, 1.675, 5.971], [3.136, 2.977, 5.977], [8.463, 3.788, 12.334], [4.432, 2.27, 5.244], [4.225, 9.795, 15.333], [7.929, 3.869, 6.314], [3.299, 5.619, 10.255], [1.694, 0.022, 10.382], [6.676, 9.743, 7.928], [6.801, 7.912, 6.186], [5.627, 1.62, 7.605], [6.175, 0.134, 5.529], [4.798, 6.684, 12.742], [0.434, 5.36, 6.929], [0.163, 8.031, 6.235], [10.239, 8.517, 9.422], [0.637, 9.309, 10.494], [5.968, 4.387, 12.407], [2.916, 8.37, 13.446], [0.928, 6.899, 7.142], [2.892, 5.455, 8.719], [7.207, 5.324, 6.204], [4.521, 0.299, 11.23], [1.876, 4.451, 12.45], [2.709, 4.351, 11.062], [2.359, 5.739, 13.315], [10.243, 2.62, 19.457], [1.498, 0.172, 22.744], [10.242, 8.277, 24.754], [6.699, 6.6, 21.097], [6.678, 7.694, 19.289], [3.245, 1.589, 23.227], [10.251, 9.403, 20.313], [10.218, 1.361, 21.159], [6.746, 0.219, 24.698], [5.043, 9.057, 18.961], [10.243, 6.837, 23.23], [7.392, 8.609, 17.517], [5.132, 1.135, 19.101], [8.555, 5.281, 20.588], [4.994, 7.952, 22.94], [1.695, 6.592, 19.051], [1.444, 10.432, 20.662], [6.288, 10.466, 16.917], [4.994, 9.425, 24.328], [8.505, 5.424, 22.744], [3.244, 0.22, 24.7], [8.491, 7.95, 22.942], [3.186, 2.512, 19.278], [3.307, 1.307, 21.033], [8.512, 1.244, 19.135], [6.74, 8.278, 24.756], [4.994, 2.703, 22.936], [6.746, 5.468, 24.699], [4.994, 4.175, 24.327], [1.486, 5.268, 20.557], [8.592, 3.687, 15.152], [10.247, 5.468, 24.704], [3.244, 5.47, 24.702], [3.245, 8.28, 24.754], [8.505, 0.172, 22.744], [1.497, 5.422, 22.744], [10.246, 0.218, 24.702], [4.197, 10.39, 17.289], [1.476, 3.739, 19.022], [8.495, 2.701, 22.942], [3.296, 6.593, 21.111], [6.959, 9.282, 20.561], [2.775, 9.096, 17.841], [1.494, 7.95, 22.943], [5.266, 4.858, 16.312], [3.305, 7.772, 19.255], [3.243, 6.84, 23.229], [6.742, 6.839, 23.23], [1.495, 9.425, 24.329], [4.988, 6.504, 19.058], [6.759, 4.069, 20.874], [3.193, 4.075, 20.823], [4.999, 0.176, 22.743], [10.246, 3.028, 24.751], [8.495, 9.424, 24.329], [6.743, 3.029, 24.753], [1.497, 2.7, 22.94], [1.497, 4.174, 24.329], [8.596, 10.483, 20.646], [3.247, 3.028, 24.753], [3.122, 9.276, 20.646], [4.938, 5.12, 20.621], [6.744, 1.591, 23.228], [10.244, 6.513, 21.132], [1.372, 1.225, 19.218], [8.498, 4.174, 24.328], [5.043, 10.38, 20.592], [6.733, 1.323, 21.109], [6.779, 2.618, 19.462], [10.246, 1.587, 23.227], [4.996, 5.425, 22.742], [4.986, 3.652, 19.128], [8.337, 6.59, 19.074], [7.122, 9.53, 16.639], [1.526, 3.861, 15.974], [8.642, 6.557, 14.984], [0.798, 3.196, 16.553], [9.583, 1.794, 14.258], [2.645, 0.5, 13.679], [9.073, 2.747, 14.676], [9.796, 6.64, 15.093], [10.268, 4.05, 20.857], [8.507, 3.757, 19.089], [7.084, 0.373, 14.064], [7.495, 6.458, 14.876], [5.9, 3.971, 16.667], [10.245, 7.734, 18.62], [7.716, 9.5, 15.523], [6.557, 3.071, 17.025], [0.125, 8.836, 16.887], [0.355, 9.482, 15.999], [3.334, 1.646, 17.427], [10.492, 2.526, 17.081]]}, "structure_after_r2SCAN": {"cell_angstrom": [10.5, 10.5, 30.0], "elements": "O O O O O Si Si O Si Si Si Si O O O O O O Si O O O Si O Si Si O Si Si O O O O O O Si O O O O Si O O O O Si Si Si O O O Si Si Si O O O O O O O Si O O O Si O O Si Si O O Hf O O O Hf Hf O O O O Hf O O Hf O O Hf O Hf O O O Hf O O O O O Hf Hf O O O O O O O Hf O O O O O O O Hf Hf Hf Hf O O O O O Hf O O Hf Hf O O Hf Hf O O Hf Hf O Hf Hf O O O C O C C O O C O O O Ag O C Ag O O C O O O", "tags": "000111011101001011000011101100111010001100010100101011000010011110001111122112112121112111222211122221122222211211121122211122222212112112111221111111111111111111111", "positions_angstrom": [[0.65, 7.372, 8.697], [7.923, 1.244, 8.926], [8.606, 9.774, 5.912], [2.128, 3.02, 13.228], [3.223, 9.994, 10.534], [8.053, 6.64, 10.019], [7.054, 9.508, 6.355], [7.016, 6.663, 11.259], [8.21, 2.794, 9.264], [5.718, 5.825, 11.712], [3.577, 5.791, 7.288], [3.806, 9.695, 13.731], [9.646, 9.429, 8.22], [1.666, 3.479, 5.36], [8.951, 7.96, 10.195], [0.365, 2.667, 7.459], [0.353, 4.546, 12.017], [2.799, 6.92, 11.049], [6.63, 6.561, 7.09], [2.725, 1.775, 6.982], [2.504, 6.864, 6.688], [7.392, 6.573, 8.535], [2.553, 1.605, 12.567], [1.393, 1.101, 11.539], [6.986, 3.2, 11.938], [6.426, 0.661, 8.663], [5.651, 0.417, 10.054], [9.543, 4.17, 11.187], [10.016, 9.482, 6.652], [9.395, 3.806, 5.588], [9.61, 2.957, 10.093], [9.062, 5.408, 10.272], [4.911, 9.908, 12.515], [0.58, 0.2, 6.469], [6.643, 1.809, 12.601], [1.262, 1.297, 7.472], [8.175, 3.65, 7.901], [7.003, 2.709, 5.661], [7.006, 3.237, 10.283], [4.919, 5.577, 10.32], [0.353, 3.848, 6.312], [1.536, 0.612, 8.9], [5.041, 6.431, 7.379], [3.926, 1.706, 11.688], [3.737, 4.37, 6.542], [3.197, 6.969, 12.643], [5.783, 1.675, 5.971], [3.136, 2.977, 5.977], [8.488, 3.737, 12.336], [4.432, 2.27, 5.244], [4.476, 9.579, 15.175], [7.929, 3.869, 6.314], [3.315, 5.587, 10.242], [1.688, 0.007, 10.371], [6.676, 9.743, 7.928], [6.801, 7.912, 6.186], [5.627, 1.62, 7.605], [6.175, 0.134, 5.529], [4.796, 6.681, 12.734], [0.434, 5.36, 6.929], [0.163, 8.031, 6.235], [10.236, 8.512, 9.413], [0.628, 9.303, 10.495], [5.997, 4.401, 12.405], [2.913, 8.364, 13.385], [0.928, 6.899, 7.142], [2.892, 5.455, 8.719], [7.207, 5.324, 6.204], [4.517, 0.274, 11.173], [1.894, 4.418, 12.43], [2.733, 4.314, 11.054], [2.36, 5.716, 13.289], [11.282, 2.575, 18.911], [2.555, 0.12, 22.193], [11.3, 8.226, 24.203], [7.738, 6.514, 20.514], [7.66, 7.632, 18.696], [4.303, 1.537, 22.676], [11.344, 9.384, 19.834], [11.243, 1.336, 20.586], [7.804, 0.167, 24.148], [5.977, 8.967, 18.406], [11.301, 6.786, 22.68], [8.243, 8.484, 16.846], [6.176, 1.036, 18.557], [9.503, 5.144, 20.025], [6.051, 7.9, 22.389], [2.766, 6.562, 18.544], [2.642, 10.356, 20.02], [6.979, 10.227, 16.177], [6.052, 9.373, 23.778], [9.563, 5.372, 22.194], [4.302, 0.168, 24.149], [9.549, 7.898, 22.392], [4.23, 2.506, 18.769], [4.372, 1.22, 20.446], [9.567, 1.179, 18.558], [7.798, 8.226, 24.206], [6.052, 2.651, 22.386], [7.803, 5.416, 24.148], [6.052, 4.123, 23.777], [2.575, 5.145, 20.032], [9.532, 3.699, 14.944], [11.305, 5.417, 24.153], [4.302, 5.418, 24.151], [4.303, 8.228, 24.204], [9.563, 0.12, 22.194], [2.554, 5.37, 22.194], [11.304, 0.166, 24.151], [4.989, 10.37, 16.941], [2.534, 3.747, 18.517], [9.552, 2.649, 22.391], [4.331, 6.484, 20.582], [8.029, 9.217, 19.906], [3.458, 9.463, 18.078], [2.551, 7.898, 22.393], [5.924, 3.991, 15.522], [4.35, 7.747, 18.956], [4.3, 6.788, 22.678], [7.8, 6.787, 22.68], [2.552, 9.373, 23.779], [5.989, 6.447, 18.557], [7.801, 3.957, 20.35], [4.267, 3.992, 20.319], [6.057, 0.124, 22.193], [11.304, 2.976, 24.2], [9.552, 9.372, 23.778], [7.8, 2.977, 24.202], [2.555, 2.649, 22.389], [2.554, 4.122, 23.778], [9.664, 10.461, 20.111], [4.304, 2.976, 24.203], [4.332, 9.148, 20.452], [6.018, 5.041, 20.089], [7.801, 1.539, 22.678], [11.269, 6.5, 20.448], [2.423, 1.285, 18.707], [9.556, 4.122, 23.778], [6.123, 10.308, 20.096], [7.802, 1.236, 20.548], [7.808, 2.511, 18.9], [11.304, 1.535, 22.677], [6.053, 5.373, 22.192], [6.051, 3.606, 18.579], [9.318, 6.496, 18.485], [7.84, 9.305, 15.925], [2.703, 4.223, 15.751], [8.946, 6.432, 14.712], [1.974, 3.432, 16.14], [9.958, 1.632, 14.048], [2.798, 0.486, 13.714], [9.736, 2.67, 14.481], [10.087, 6.634, 14.784], [11.284, 4.031, 20.312], [9.508, 3.69, 18.529], [7.524, 0.262, 13.58], [7.81, 6.202, 14.639], [6.67, 3.299, 16.025], [11.282, 7.496, 18.606], [8.327, 9.223, 14.76], [7.486, 2.606, 16.504], [0.832, 8.45, 16.787], [0.904, 9.088, 15.871], [4.374, 1.697, 16.899], [11.682, 2.637, 16.494]]}, "run_times": ["melt and quench of 2 cells with the learned potential PET-MAD, 64 runs (165 atoms): 2,186 to 5,695 s each on 4 vCPUs (AMD EPYC, Intel Xeon).", "r²SCAN relaxation, 126 runs (165 atoms): 220 to 1,682 s each on 16 vCPUs (AMD EPYC, Intel Xeon).", "HSE06 single point, 4 runs (165 atoms): 579 to 944 s each on 16 vCPUs (AMD EPYC, Intel Xeon)."]}